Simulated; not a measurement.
{"step": "cyclo[CCCH2CH2CHCHCH2CH]* → cyclo[CCCH2CH2CCHCH2CH]* + H*", "face": "Rh(211)", "about": "Part of a network of reactions for the thermal atomic layer deposition of Rh on itself. The slab was cut from the crystal at rev-vdW-DF2's lattice (a = 3.811 Å), and is 8.4 Å thick, with its lowest 50% of atoms held. It has (111) terraces three atoms wide, between (100) steps. In rev-vdW-DF2's tests of this slab with Cl, CO and an adatom, a finer k-mesh than the energies' moved an energy of adsorption by up to 0.02 eV (1.3%), a wider cell (where the site was the same) by 0.006 eV (0.4%), and more held layers by 0.03 eV (1.7%), where the percentages are of those energies' mean size. The clean slab has no moment in rev-vdW-DF2, but r²SCAN+rVV10 has a magnetic state that is 2 meV an atom lower, which isn't used.", "method": "Plane-wave PAW DFT in our DFT code. rev-vdW-DF2 made the structures and vibrations, from starts that learned potentials proposed, and r²SCAN+rVV10, optB88-vdW and RPBE are single points on those structures. optB88-vdW is close kin to rev-vdW-DF2, so their agreement shows little, and RPBE has no dispersion, so it binds large fragments too weakly. A star marks what is adsorbed. Each fragment is alone in its cell on a clean face, where a film that grows is crowded and rough. Energies are electronic, with no zero-point energy unless they say so. The slab is Rh72, with its lowest 36 atoms held, in a cell of 1.07 nm² by 25 Å, with a dipole correction. Its k-mesh is 2×2 shifted for structures and 3×3 for energies, which are extrapolated from a Gaussian smearing of 0.2 eV. Each energy had a search for lower electronic states. rev-vdW-DF2's also tested for a magnet, and the other methods have spin only where it found one. Wavenumbers are with the slab held still, so by the reduced mass the stretch of a bond to one of its atoms is too low, by up to about half where that atom is much the lighter. Reactants and products are each at their lowest found, and apart, from runs that aren't among those timed here. Atoms count as bonded within 1.22 times the sum of their covalent radii plus 0.1 Å, and hollows of different stacking aren't told apart.", "search": "The learned potential PET-MAD began 18 scans and 40 guesses with the bonds half made, and refined the lowest, which it also tried at 24 other places. Another learned potential climbed from 32 copies of the lowest tops. DFT tried 4 of the lowest paths, and a lower one may exist. Moves between sites and conformers are taken to be faster than the step. One calculator jumped between all these structures, which is the likely cause of any warning on its trajectory's energy.", "known_errors": ["Against 15 barriers of small molecules on Ru, Rh, Ir and NiAl, derived from measurements (three are those of functionals that match molecular beams, one of them RPBE), the mean absolute error was 0.41 eV (46% of the mean size) in rev-vdW-DF2, 0.50 (55%) in r²SCAN+rVV10, 0.35 (39%) in optB88-vdW and 0.16 (18%) in RPBE. On average rev-vdW-DF2 put the 7 from the gas 0.56 eV (77%) too low, the 5 splittings on the surface 0.29 eV (31%) too low and the 3 recombinations 0.28 eV (22%) too high. In rev-vdW-DF2, 29 differences between them of over 0.2 eV (0.87 on average) were 58% off, and 86% had the right sign. So rev-vdW-DF2 missed our pass mark (0.2 eV and 25%, with differences under 50% off and 85% right in sign). RPBE met it. Trends between faces are barely tested. No measured case had a halogen, a precursor or a large ligand, or was on Mo or a silicide.", "A random 162 steps were searched again on PET-MAD alone, about three times as hard and from another seed. In rev-vdW-DF2 its top was over 0.1 eV lower (about 14% of a typical barrier) in 24, and that much higher in 11. Only 10 of the lower ones were converged saddles that lead to the products, and those were at most 0.5 eV lower.", "As a test of the program alone, VASP made r²SCAN+rVV10 single points on the same structures for 1099 steps of smaller fragments without spin. Its barriers differed from our DFT code's by a mean 0.004 eV (0.6% of their mean size), and by at most 0.03."], "outcome": "The top is a saddle that was converged on DFT's forces, with a negative curvature along its mode. DFT relaxations from its two sides gave the structures before and after it. Those could stop at 0.05 eV/Å, so either may be a shelf and no true minimum.", "top_above_the_reactants_eV": {"rev-vdW-DF2": 0.77, "r²SCAN+rVV10": 0.78, "optB88-vdW": 0.84, "RPBE": 0.94, "range": "0.17 eV, 20% of their mean size (0.07 eV without RPBE)"}, "reaction_energy_eV": {"rev-vdW-DF2": 0.33, "r²SCAN+rVV10": 0.29, "optB88-vdW": 0.39, "RPBE": 0.49, "range": "0.20 eV, 53% of their mean size (0.10 eV without RPBE)", "signs": "agree"}, "rates": {"about": "By transition-state theory, at kT/h over the highest in free energy of the top and the two sides, with no tunnelling, diffusion or count of equivalent paths. Where two fragments meet, a constant is per site, and is to be multiplied by both coverages. The adsorbate's atoms vibrate harmonically on a rigid slab, with imaginary modes and those under 50 cm⁻¹ raised to that, which understates the entropy of what is loosely bound.", "°C": [200, 300, 400], "forward": {"rev-vdW-DF2_zero_point_change_to_the_top_eV": -0.2, "rev-vdW-DF2_prefactor_over_the_top_at_300_°C_per_s": "9.0e+12", "log10_rate_constant_per_s": {"rev-vdW-DF2": [6.7, 7.9, 8.7], "r²SCAN+rVV10": [6.7, 7.8, 8.7], "optB88-vdW": [6.0, 7.3, 8.2], "RPBE": [4.9, 6.4, 7.5], "range": [1.8, 1.5, 1.2], "range_without_RPBE": [0.7, 0.6, 0.5]}}, "backward": {"rev-vdW-DF2_zero_point_change_to_the_top_eV": -0.01, "rev-vdW-DF2_prefactor_over_the_top_at_300_°C_per_s": "6.8e+12", "log10_rate_constant_per_s": {"rev-vdW-DF2": [8.1, 9.0, 9.6], "r²SCAN+rVV10": [7.6, 8.6, 9.2], "optB88-vdW": [8.0, 8.9, 9.5], "RPBE": [8.1, 8.9, 9.5], "range": [0.5, 0.4, 0.4], "range_without_RPBE": [0.5, 0.4, 0.4]}}}, "in_rev-vdW-DF2": {"apart": {"cyclo[CCCH2CH2CHCHCH2CH]*": "C to 2 Rh (×2); C to 1 Rh (×3)", "cyclo[CCCH2CH2CCHCH2CH]*": "C to 2 Rh (×3); C to 1 Rh (×2)", "H*": "H to 2 Rh"}, "along_the_path": {"before": {"eV_against_the_top_on_the_structures_mesh": -0.78, "parting_C9–H10_Å": 1.11, "bonded": "C to 2 Rh (×2); C to 1 Rh (×3)"}, "top": {"eV_against_the_top_on_the_structures_mesh": 0.0, "parting_C9–H10_Å": 1.72, "bonded": "C to 2 Rh (×3); H to 1 Rh; C to 1 Rh (×2)"}, "after": {"eV_against_the_top_on_the_structures_mesh": -0.5, "parting_C9–H10_Å": 2.88, "bonded": "C to 2 Rh (×3); H to 2 Rh; C to 1 Rh (×2)"}}, "at_the_top": {"bonds_to_the_slab_Å": {"C1–Rh(s)": [2.06, 2.35], "C2–Rh(s)": [2.07, 2.1], "C9–Rh(s)": [2.1, 2.12], "H10–Rh(s)": [1.63], "C11–Rh(s)": [2.11], "C16–Rh(s)": [2.12]}, "own_bonds_Å": {"C1–C2": 1.42, "C2–C3": 1.52, "C3–C6": 1.55, "C6–C9": 1.51, "C9–C11": 1.43, "C11–C13": 1.54, "C1–C16": 1.45, "C13–C16": 1.54}, "bader_charge_e": -0.5, "bader_charges_e": {"C1": -0.21, "C2": -0.19, "C3": 0.04, "C6": 0.04, "C9": -0.18, "C11": -0.09, "C13": 0.05, "C16": -0.09}, "work_function_eV": {"clean": 5.15, "with_it": 4.33}, "d_band_centre_of_the_bonded_atoms_when_clean_eV": -1.73, "largest_move_of_a_slab_atom_Å": 0.21, "wavenumbers_cm-1": "760i 117 158 164 199 210 277 299 314 342 405 420 438 496 511 589 648 662 750 762 809 813 835 861 913 966 991 1008 1062 1139 1156 1174 1189 1230 1267 1275 1301 1325 1355 1398 1404 1424 1820 2842 2879 2892 2921 2945 2967 2974 3032", "structure_Å": "C1 0.00 0.00 0.63; C2 1.41 -0.08 0.52; C3 2.27 -0.42 1.73; H4 1.79 0.02 2.61; H5 3.26 0.08 1.64; C6 2.56 -1.93 1.94; H7 3.47 -2.18 1.37; H8 2.82 -2.09 3.01; C9 1.46 -2.89 1.57; H10 2.08 -4.49 1.79; C11 0.12 -2.79 2.07; H12 -0.42 -3.72 2.31; C13 -0.47 -1.52 2.70; H14 0.20 -1.10 3.48; H15 -1.39 -1.81 3.23; C16 -0.87 -0.39 1.71; H17 -1.48 0.40 2.17; Rh(s) -0.60 0.82 -1.17; Rh(s) -2.05 -1.02 0.07; Rh(s) 1.58 -0.87 -1.39; Rh(s) 1.87 1.65 -0.59; Rh(s) 0.10 -2.59 -0.02; Rh(s) 2.17 -4.29 0.18"}}, "run_times": ["a search for a fragment's poses with the learned potential PET-MAD (89 atoms): 685 s on 16 vCPUs (AMD EPYC).", "a search for a step's saddles with the learned potential PET-MAD (89 atoms): 1,262 s on 16 vCPUs (Intel Xeon).", "rev-vdW-DF2 search for a saddle and its ends in our DFT code, with the learned potential PET-MAD choosing the steps, 2 runs (89 atoms): 399 to 1,514 s each on 16 vCPUs (AMD EPYC, Intel Xeon).", "rev-vdW-DF2 relaxation of a slab in our DFT code (72 atoms): 34 s on 16 vCPUs (AMD EPYC).", "rev-vdW-DF2 single point on a slab in our DFT code, with a search for lower electronic states, 3 runs (72 to 89 atoms): 25 to 560 s each on 16 vCPUs (AMD EPYC, Intel Xeon).", "r²SCAN+rVV10 single point on a slab in our DFT code, with a search for lower electronic states, 2 runs (72 to 89 atoms): 122 to 220 s each on 16 vCPUs (AMD EPYC).", "optB88-vdW single point on a slab in our DFT code, with a search for lower electronic states, 2 runs (72 to 89 atoms): 38 to 52 s each on 16 vCPUs (AMD EPYC).", "RPBE single point on a slab in our DFT code, with a search for lower electronic states, 2 runs (72 to 89 atoms): 29 to 54 s each on 16 vCPUs (AMD EPYC).", "searches for saddles and their ends with a learned potential, and not DFT (89 atoms): 34 s on one shared H100.", "rev-vdW-DF2 force constants of an adsorbate by finite differences in our DFT code, 3 runs (89 atoms): 534 to 1,278 s each on 16 vCPUs (AMD EPYC, Intel Xeon)."]}